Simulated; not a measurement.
{"formula": "Ti6PtGa5", "space_group": "Immm", "property": "magnetic ground state among collinear orders", "method": {"name": "r²SCAN", "program": "dft", "known_error": "On metals with no moment on V to Ni or in an f shell in our tests, it told rightly whether a magnet has a net moment or is an antiferromagnet in 4 of 7, gave moments to 7 of 18 that have no magnetic order, and made weak magnets' moments several times too large. Its competing phases and elements may have used any of our builds. Put on one zero, their energies agreed within 0.13 meV per atom in nine of ten, but about one magnetic run in fifty ended in another state."}, "notes": ["The moments are spins alone, and a site's is that within a sphere whose radius is about 0.4 of its atom's shortest bond.", "A label such as Ti1 counts that element's sites, in the structure's order.", "The values with spin–orbit coupling rest on a further run, with no atom moved and the spins started along c. All the others leave it out.", "r²SCAN can give a metal moments that are too large, or that the real one lacks, and can choose the wrong order."], "caution": "Some of these results are doubtful; see the notes after them.", "structure": {"cell": {"a": 3.933, "b": 7.92, "c": 11.942}, "sites": [["Ti", "4g", 0, 0.2544, 0], ["Ti", "8l", 0, 0.2461, 0.3326], ["Pt", "2b", 0, 0.5, 0.5], ["Ga", "2c", 0.5, 0.5, 0], ["Ga", "4i", 0, 0, 0.1597], ["Ga", "4j", 0.5, 0, 0.3317]], "relaxed_in": "r²SCAN", "starting_structure": "a calculated one from the Alexandria database"}, "values": {"magnetic_order": "antiferromagnetic", "kind_of_order_is_decided_in_this_method": true, "net_moment_μB_per_formula_unit": 0.0, "site_moments_μB": {"Ti1": [0.65, -0.65], "Ti2": [0.36, -0.36]}, "with_spin_orbit": {"sizes_of_spin_moments_μB": {"Ti": {"from": 0.35, "to": 0.63}}}, "without_it_on_the_same_k_points": {"sizes_of_spin_moments_μB": {"Ti": {"from": 0.36, "to": 0.64}}}, "list_of_orders": [{"order": "spins opposed in all of the Ti2–Ti2 pairs at 2.79 Å, none of the Ti1–Ti2 pairs at 2.81 Å, none of the Ti1–Ti1 pairs at 3.88 Å and none of the Ti2–Ti2 pairs at 3.88 Å", "energy_meV_per_magnetic_atom": -7.0}, {"order": "the ground state's order (spins opposed in half of the Ti2–Ti2 pairs at 2.79 Å, half of the Ti1–Ti2 pairs at 2.81 Å, none of the Ti1–Ti1 pairs at 3.88 Å and none of the Ti2–Ti2 pairs at 3.88 Å)", "energy_meV_per_magnetic_atom": -5.8}, {"order": "spins opposed in half of the Ti2–Ti2 pairs at 2.79 Å, half of the Ti1–Ti2 pairs at 2.81 Å, all of the Ti1–Ti1 pairs at 3.88 Å and none of the Ti2–Ti2 pairs at 3.88 Å", "energy_meV_per_magnetic_atom": -4.7}, {"order": "parallel spins (0.6 μB on Ti)", "energy_meV_per_magnetic_atom": 0}]}, "ground_state": {"method": "r²SCAN", "program": "dft", "energy_above_hull_meV_per_atom": 6}, "notes_on_the_results": {"notes": ["By their coarse meshes of k-points, the list's energies can be several meV off.", "Spins are opposed in half of the Ti2–Ti2 pairs at 2.79 Å and in half of the Ti1–Ti2 pairs at 2.80 Å. The spins form (101) layers 1.3 Å apart, three up and three down.", "This is the lowest state found from 27 collinear starts. The list's distances and energies, per Ti, are from rougher runs with fewer k-points, on the structure relaxed from parallel spins. With the two compared states relaxed and with the full k-points, this state lies 7.7 meV per Ti below parallel spins. The order that is lowest in the list ends 0.5 meV per Ti above this one. The list leaves out further states, from −3.2 up.", "In its magnetic order, a distortion strains the crystal by up to 0.5%, which is averaged out in the structure that is given."]}}